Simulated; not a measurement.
{"property": "formation energy and charge levels of a defect in a 2D semiconductor or insulator", "host": "monolayer GaS (GaSe type)", "formula": "GaS", "defect": "an interstitial of Ti inside the layer", "symbol": "Ti_i", "series": ["Interstitials in monolayer GaS, with what is put in changing", "Monolayers with Ti as an interstitial, with the host changing"], "method": "Plane-wave PAW DFT in our DFT code, on a free-standing monolayer that repeats only in its plane, with no symmetry and no vibrations. r²SCAN+rVV10 made 131 rough relaxations in a cell of 48 sites at one k-point, from different sites, remade bonds, random moves and net spins, and from the lowest neutral shapes among 120 relaxations in a learned potential. The search had no starts from the learned potential PET-MAD. In 3,051 other cases its starts gave a neutral form over 0.1 eV (4% of a typical gap) below the other first starts' in 1.0%, and such a form of another defect in 2.4%. That test covered only neutral states. r²SCAN+rVV10 relaxed the lowest few at each charge in the main cell of 144 sites at Γ, and HSE06, which has no dispersion here, relaxed the lowest few of those, and each charge's shape at the next. r²SCAN+rVV10 also tried HSE06's lowest. rev-vdW-DF2 relaxed only r²SCAN+rVV10's lowest, or failing that HSE06's. Each of these three functionals has its own lattice, which is held. Forces were brought under 0.025 eV/Å. The charges from −2 to +2 were tried. The screened hybrid is a single point on HSE06's structure. It is r²SCAN with a share of exact exchange that follows the sheet's calculated screening, from 15% at short range to 100% at long range. Spin–orbit coupling is only in the values that name it, which are single points with any moment along the normal. Each listed charge's lowest state in the main cell was tested by our DFT code's search for lower electronic states. A charged cell is corrected to a lone defect by our own form of the dielectric-slab correction (after Komsa and others, Phys. Rev. X 4, 031044), with r²SCAN+rVV10's static polarisabilities and the far atoms' potentials.", "lab_check_and_known_error": "This kind missed its lab check for levels, sites and ionisation energies, and passed it for the type of doping. The levels were measured by tunnelling in Mo and W dichalcogenides on substrates, while these sheets are free, and are themselves uncertain by 0.1 to 0.35 eV. With spin–orbit shifts added, HSE06's one-electron levels missed 21 measured depths by 0.30 eV on average (14% of the gap, against a mark of 10%), mostly by being shallower, and ordered 87% of clearly different pairs rightly. Its charge transition levels missed 12 by 0.29 eV (15%), the screened hybrid's by 0.27 (14%), and both ordered only 55% rightly. HSE06 had the measured type of doping in 24 of 26 cases, and the site, shape or spin in 10 of 14, some of them measured on thicker crystals, and two hosts' ionisation energies missed by 3% on average. Before doubtful measurements were set aside those were 25 of 29, 10 of 15 and, for three hosts, 6%. No formation energy was checked against a measurement. In r²SCAN+rVV10, and mostly in Mo and W dichalcogenides, a cell about twice as large moved formation energies and levels by 0.02 eV on average (under 1% of the mean energy or gap), though a shallow carrier's can move by 0.2. In that functional VASP repeated 49 formation energies to 0.02 eV on average (0.7% of their mean size), and 99 levels to under 0.01 eV (0.3% of the gap). In 59 cases from across this kind, a search with three times the starts found an HSE06 state that was over 0.1 eV lower (4% of a typical gap) at 10 of 195 charges, by up to 0.85 eV, though at none in a Mo or W dichalcogenide.", "definitions": "A defect counts as named while its guests stay near their sites and no other atom leaves its own by most of a bond. Other defects of the same atoms, such as swaps, weren't searched in full. Charge transition levels are thermodynamic, between the lowest shapes and spins found at each charge, and include the weakly screened energy of charging a sheet in vacuum. Of the band gaps, only the screened hybrid's and G₀W₀'s have that energy too, so a level just beyond another method's edge (a negative depth) can be inside a free sheet's gap. The screened hybrid's depths can be a few tenths of an eV too large, as its gap is mostly wider than G₀W₀'s and lacks spin–orbit coupling. A substrate or a dielectric would narrow the gap, and make donors and acceptors shallower. A carrier spreads over the cell if its mean weight on the outer half of the atoms is over 60% of that on all. A charge that is only such a carrier isn't counted, and a method that doesn't hold a charge has no value for its levels. A defect that is positive at mid-gap acts as a donor, and one that is negative as an acceptor, while a neutral one may still be a deep trap. There two charges are given where a level lies within 0.1 eV, and a neutral defect's spread carrier counts as given up. The screening length is 2π times the in-plane polarisability. One-electron levels are Kohn–Sham eigenvalues above that method's valence band, aligned by the far atoms with no charge correction. They're among the ten bands on either side of the last filled one, less those that spread over the cell. Without spin or spin–orbit coupling each holds two electrons. HSE06's solid reservoirs have r²SCAN+rVV10's cells, which are scaled to its own minimum unless they hold layers, chains or molecules. In a limit that is rich in one of the host's elements, the monolayer sets the other's, and no further compound is considered. A method in which the monolayer is unstable against its elements has no such limits. Heights count from the bent sheet, and nearest atoms are in Å from the defect's middle, with z along the normal. Moments are Hirshfeld's. A small v is a vacancy.", "notes": ["In HSE06 and r²SCAN+rVV10 neutral Ti_i is metastable, since the same atoms are lower as another defect, which is described at the end. No barrier between them was calculated, and no other neutral value is of that form.", "Ti_i(+1) is counted, in r²SCAN+rVV10 and the runs that start from it, with a net spin of 3 μB and another shape. There: One Ti lies in the sheet's middle plane, in line with a site of S along the normal, with 2 S at 2.53 Å and 6 Ga at 2.56 (×4) and 2.63 (×2) Å.", "Ti_i(+1) has another spin within 0.05 eV in HSE06, so its spin is undecided.", "The charge +3 wasn't tried, and may be stable too.", "This interstitial is highly metastable, and pushes one of the host's atoms off its site at only some charges. Each form is the lowest that stayed inside the sheet, so its levels and its stable and mid-gap charges may join different centres, and depend on which forms count.", "In the screened hybrid the charge -2 is stable over less than 0.15 eV, which is within the method's error."], "host_values": {"lattice_constants_Å": {"HSE06": [3.598], "r²SCAN+rVV10": [3.577], "rev-vdW-DF2": [3.61]}, "bonds_in_HSE06_Å": {"Ga–S": [2.33], "Ga–Ga": [2.46]}, "band_gap_eV": {"HSE06": 3.24, "screened hybrid": 4.29, "r²SCAN+rVV10": 2.81, "rev-vdW-DF2": 2.43, "r²SCAN+rVV10 with spin–orbit coupling": 2.8, "G₀W₀ from r²SCAN, on HSE06's structure": 4.25}, "valence_band_from_the_vacuum_eV": {"HSE06": -6.78, "screened hybrid": -7.34, "r²SCAN+rVV10": -6.49, "rev-vdW-DF2": -6.45, "r²SCAN+rVV10 with spin–orbit coupling": -6.49}, "static_screening_length_in_r²SCAN+rVV10_Å": 32.8, "carriers_trapped_by_the_perfect_sheet": {"about": "In the same cells and methods, the sheet with no defect was searched for a pair of holes or of electrons that traps itself, from joined atoms and broken bonds, and in HSE06 for a single carrier, from a few distortions. A positive depth means that they are lower trapped than in the band, and a negative one that the state is metastable. No barrier to trapping was calculated, and none of this was checked against a measurement.", "states": [{"carriers": "two electrons", "structure_in_HSE06": "Of the host's atoms, these have drawn together: Ga–Ga from 4.36 to 2.71 Å. Of the host's atoms, these have drawn apart: Ga–S from 2.33 to 3.26 Å and Ga–S from 2.33 to 3.27 Å.", "transition": "(0/-2)", "below_the_conduction_band_eV": {"HSE06": -0.64, "screened hybrid": -0.13, "r²SCAN+rVV10": -0.77}}, {"carriers": "a hole", "structure_in_HSE06": "No bond is made or broken. The largest moment is 0.12 μB, on Ga.", "transition": "(+1/0)", "above_the_valence_band_eV": {"HSE06": -0.27, "screened hybrid": 0.25}}, {"carriers": "two holes", "structure_in_HSE06": "Of the host's atoms, these have drawn apart: Ga–Ga from 2.46 to 4.32 Å.", "transition": "(+2/0)", "above_the_valence_band_eV": {"HSE06": -0.43, "screened hybrid": 0.01, "r²SCAN+rVV10": -0.83}}]}, "formation_energy_eV_per_formula_unit": {"HSE06": -1.55, "r²SCAN+rVV10": -1.46, "rev-vdW-DF2": -1.28}}, "formation_energy_when_neutral_eV": {"caution": "Some of these results are doubtful; see the notes after them.", "from hcp Ti": {"HSE06": 2.56, "r²SCAN+rVV10": 2.84, "rev-vdW-DF2": 2.72}, "notes_on_the_results": {"caution": ["At the charge 0 the same atoms were 1.5 eV lower as another defect, in HSE06, which isn't counted."]}}, "energy_released_as_the_free_neutral_atom_joins_the_sheet_eV": {"HSE06": 1.53, "r²SCAN+rVV10": 2.04, "rev-vdW-DF2": 2.68}, "charge_with_the_Fermi_level_at_mid_gap": {"HSE06": "+1 or 0", "screened hybrid": "+1 or 0", "r²SCAN+rVV10": "0", "rev-vdW-DF2": "0"}, "charges_stable_within_the_gap": {"HSE06": [2, 1, 0, -1], "screened hybrid": [2, 1, 0, -1, -2]}, "charge_transition_levels": [{"transition": "(+2/+1)", "caution": "Some of these results are doubtful; see the notes after them.", "from_the_vacuum_eV": {"HSE06": -6.36, "screened hybrid": -6.37, "r²SCAN+rVV10": -6.39, "rev-vdW-DF2": -6.56, "r²SCAN+rVV10 with spin–orbit coupling": -6.39}, "above_the_valence_band_eV": {"HSE06": 0.42, "screened hybrid": 0.96, "r²SCAN+rVV10": 0.1, "rev-vdW-DF2": -0.11, "r²SCAN+rVV10 with spin–orbit coupling": 0.1}, "below_the_conduction_band_eV": {"HSE06": 2.82, "screened hybrid": 3.33, "r²SCAN+rVV10": 2.7, "rev-vdW-DF2": 2.54, "r²SCAN+rVV10 with spin–orbit coupling": 2.7}, "notes_on_the_results": {"caution": ["At the charge +1, r²SCAN+rVV10 has another shape or spin than HSE06, and rev-vdW-DF2 starts from that."]}}, {"transition": "(+1/0)", "caution": "Some of these results are doubtful; see the notes after them.", "from_the_vacuum_eV": {"HSE06": -5.21, "screened hybrid": -5.26, "r²SCAN+rVV10": -5.28, "rev-vdW-DF2": -5.59, "r²SCAN+rVV10 with spin–orbit coupling": -5.28}, "above_the_valence_band_eV": {"HSE06": 1.57, "screened hybrid": 2.07, "r²SCAN+rVV10": 1.21, "rev-vdW-DF2": 0.86, "r²SCAN+rVV10 with spin–orbit coupling": 1.21}, "below_the_conduction_band_eV": {"HSE06": 1.67, "screened hybrid": 2.22, "r²SCAN+rVV10": 1.59, "rev-vdW-DF2": 1.57, "r²SCAN+rVV10 with spin–orbit coupling": 1.59}, "notes_on_the_results": {"caution": ["At the charge +1, r²SCAN+rVV10 has another shape or spin than HSE06, and rev-vdW-DF2 starts from that. At the charge 0 the same atoms were 1.5 eV lower as another defect, in HSE06, which isn't counted."]}}, {"transition": "(0/-1)", "caution": "Some of these results are doubtful; see the notes after them.", "from_the_vacuum_eV": {"HSE06": -4.01, "screened hybrid": -4.03, "r²SCAN+rVV10": -4.04, "rev-vdW-DF2": -4.4, "r²SCAN+rVV10 with spin–orbit coupling": -4.04}, "above_the_valence_band_eV": {"HSE06": 2.76, "screened hybrid": 3.31, "r²SCAN+rVV10": 2.46, "rev-vdW-DF2": 2.05, "r²SCAN+rVV10 with spin–orbit coupling": 2.45}, "below_the_conduction_band_eV": {"HSE06": 0.48, "screened hybrid": 0.98, "r²SCAN+rVV10": 0.35, "rev-vdW-DF2": 0.38, "r²SCAN+rVV10 with spin–orbit coupling": 0.35}, "notes_on_the_results": {"caution": ["At the charge 0 the same atoms were 1.5 eV lower as another defect, in HSE06, which isn't counted."]}}, {"transition": "(-1/-2)", "from_the_vacuum_eV": {"HSE06": -3.14, "screened hybrid": -3.16, "r²SCAN+rVV10": -3.2, "rev-vdW-DF2": -3.37, "r²SCAN+rVV10 with spin–orbit coupling": -3.2}, "above_the_valence_band_eV": {"HSE06": 3.64, "screened hybrid": 4.17, "r²SCAN+rVV10": 3.3, "rev-vdW-DF2": 3.07, "r²SCAN+rVV10 with spin–orbit coupling": 3.3}, "below_the_conduction_band_eV": {"HSE06": -0.4, "screened hybrid": 0.12, "r²SCAN+rVV10": -0.49, "rev-vdW-DF2": -0.65, "r²SCAN+rVV10 with spin–orbit coupling": -0.49}}], "agreement_of_the_methods": "HSE06, r²SCAN+rVV10 and rev-vdW-DF2 agree on the sign of the formation energy from the elements, and span 0.28 eV, or 10% of the largest. HSE06, screened hybrid, r²SCAN+rVV10 and rev-vdW-DF2 agree on its charge at mid-gap, though a level lies close to there. From the vacuum, the 4 functionals' (+2/+1) levels span 0.20 eV, or 6% of HSE06's gap. From the vacuum, the 4 functionals' (+1/0) levels span 0.38 eV, or 12% of HSE06's gap. From the vacuum, the 4 functionals' (0/-1) levels span 0.39 eV, or 12% of HSE06's gap. From the vacuum, the 4 functionals' (-1/-2) levels span 0.23 eV, or 7% of HSE06's gap.", "states": [{"charge": 2, "method": "HSE06", "net_spin_μB": 2, "structure": "One Ti lies in the sheet's middle plane, in a hollow, with 6 Ga at 2.52 (×2) and 2.74 (×4) Å and 4 S at 2.73 Å.", "largest_moments_μB": ["Ti 1.54", "S 0.06", "S 0.06"], "Bader_charges_e": ["Ti +1.21"], "one_electron_levels_in_the_gap_eV": {"HSE06": ["0.12: up, filled, 60% on Ti, 25% on S, 15% on Ga", "2.48: up, empty, 42% on Ga, 35% on Ti, 23% on S", "2.79: up, empty, 41% on Ga, 37% on Ti, 22% on S", "2.86: up, empty, 57% on Ga, 37% on S, 6% on Ti", "3.00: up, empty, 56% on Ga, 38% on S, 6% on Ti", "3.06 (×2): up, empty, 52% on Ga, 45% on S", "3.23: up, empty, 49% on S, 42% on Ga, 10% on Ti", "2.56: down, empty, 37% on S, 35% on Ti, 28% on Ga", "2.70: down, empty, 59% on Ga, 30% on S, 10% on Ti", "2.94: down, empty, 50% on Ga, 34% on S, 16% on Ti", "2.98: down, empty, 51% on Ga, 34% on S, 16% on Ti", "3.02: down, empty, 61% on Ga, 37% on S", "3.09: down, empty, 53% on S, 47% on Ga", "3.19 (×2): down, empty, 56% on Ga, 33% on S, 10% on Ti"], "r²SCAN+rVV10 with spin–orbit coupling": ["0.11: filled", "0.57: filled", "1.78: empty", "1.87: empty", "2.11: empty", "2.15: empty", "2.40 (×2): empty", "2.43: empty", "2.54 (×2): empty", "2.60 (×3): empty", "2.64 (×2): empty", "2.70: empty", "2.73: empty"]}, "charge_correction_eV": 3.11, "nearest_atoms": ["Ti 0.00 0.00 0.00", "Ga -1.84 -1.06 1.34", "Ga -1.84 -1.06 -1.35", "S 0.31 -1.79 2.03", "S 0.31 -1.79 -2.04", "S -1.39 1.16 -2.04", "S -1.39 1.16 2.03", "Ga 2.31 -0.68 -1.31", "Ga 0.57 2.34 -1.31", "Ga 2.31 -0.68 1.30", "Ga 0.57 2.34 1.30", "S 2.29 1.32 2.47"], "next_states_found": [{"higher_by_eV": {"HSE06": 0.14}, "net_spin_μB": 2, "structure": "One Ti lies 0.35 Å from the sheet's middle plane, in a hollow, with 6 Ga at 2.53 (×2), 2.66, 2.70 (×2) and 2.97 Å and 4 S at 2.60, 2.80 (×2) and 2.82 Å."}, {"higher_by_eV": {"HSE06": 0.26}, "net_spin_μB": 2, "structure": "One Ti lies in the sheet's middle plane, in line with a site of S along the normal, with 2 S at 2.39 Å and 6 Ga at 2.57 (×2) and 2.72 (×4) Å. Of the host's atoms, these have drawn apart: Ga–Ga from 2.46 to 2.93 Å."}]}, {"charge": 1, "method": "HSE06", "net_spin_μB": 1, "structure": "One Ti lies in the sheet's middle plane, in a hollow, with 2 S at 2.45 Å and 6 Ga at 2.48 (×2) and 2.81 (×4) Å. Of the host's atoms, these have drawn apart: Ga–Ga from 2.46 to 3.13 Å.", "largest_moments_μB": ["Ti 0.85"], "Bader_charges_e": ["Ti +1.19"], "one_electron_levels_in_the_gap_eV": {"HSE06": ["0.28: up, filled, 51% on Ti, 26% on Ga, 23% on S", "0.43: up, filled, 38% on Ti, 35% on S, 26% on Ga", "2.46: up, empty, 46% on Ti, 34% on Ga, 20% on S", "2.64: up, empty, 56% on Ga, 30% on S, 15% on Ti", "2.69: up, empty, 62% on Ti, 23% on S, 16% on Ga", "3.15: up, empty, 55% on Ga, 36% on S, 9% on Ti", "0.68: down, filled, 37% on S, 33% on Ti, 30% on Ga", "2.62: down, empty, 46% on Ga, 30% on Ti, 25% on S", "2.69: down, empty, 42% on Ti, 37% on Ga, 22% on S", "2.79: down, empty, 56% on Ga, 30% on S, 13% on Ti", "3.01: down, empty, 58% on Ti, 24% on S, 18% on Ga"], "r²SCAN+rVV10 with spin–orbit coupling": ["0.59: filled", "0.83 (×2): filled", "1.79: empty", "1.96: empty", "2.21: empty", "2.27 (×2): empty", "2.35: empty", "2.42: empty", "2.72: empty", "2.80: empty"]}, "charge_correction_eV": 0.79, "nearest_atoms": ["Ti 0.00 0.00 0.00", "S -0.59 -0.34 2.36", "S -0.58 -0.33 -2.35", "Ga 1.66 0.96 1.57", "Ga 1.66 0.96 -1.57", "Ga -2.38 0.75 1.30", "Ga -0.54 -2.44 1.30", "Ga -0.54 -2.44 -1.29", "Ga -2.38 0.75 -1.29"], "next_states_found": [{"higher_by_eV": {"HSE06": 0.04}, "net_spin_μB": 3, "structure": "One Ti lies in the sheet's middle plane, in line with a site of S along the normal, with 2 S at 2.53 Å and 6 Ga at 2.58 (×4) and 2.65 (×2) Å."}, {"higher_by_eV": {"HSE06": 0.23}, "net_spin_μB": 3, "structure": "One Ti lies 0.67 Å from the sheet's middle plane, in a hollow, with 6 Ga at 2.47 (×3) and 2.83 (×3) Å and 3 S at 2.65 Å."}]}, {"charge": 0, "method": "HSE06", "net_spin_μB": 2, "structure": "One Ti lies in the sheet's middle plane, in a hollow, with 6 Ga at 2.48 (×2) and 2.68 (×4) Å and 2 S at 2.62 Å. Of the host's atoms, these have drawn apart: Ga–Ga from 2.46 to 3.22 Å.", "largest_moments_μB": ["Ti 1.42", "S 0.09", "S 0.09", "Ga 0.08", "Ga 0.08", "Ga 0.08", "Ga 0.08"], "Bader_charges_e": ["Ti +1.01"], "one_electron_levels_in_the_gap_eV": {"HSE06": ["0.99: up, filled, 37% on S, 34% on Ti, 29% on Ga", "1.20 (×2): up, filled, 59% on Ti, 20% on Ga, 20% on S", "2.90: up, empty, 45% on Ga, 30% on Ti, 25% on S", "3.11: up, empty, 60% on Ga, 35% on S, 5% on Ti", "0.00: down, filled, 65% on S, 35% on Ga", "1.35: down, filled, 40% on S, 35% on Ga, 25% on Ti", "3.10: down, empty, 55% on Ga, 33% on S, 12% on Ti", "3.17 (×2): down, empty, 57% on Ga, 35% on S, 8% on Ti"], "r²SCAN+rVV10 with spin–orbit coupling": ["1.02: filled", "1.27: filled", "1.33 (×2): filled", "2.32: empty", "2.56: empty", "2.60: empty", "2.65: empty", "2.73 (×2): empty"]}, "nearest_atoms": ["Ti 0.00 0.00 0.00", "Ga -1.63 0.96 1.61", "Ga -1.65 0.93 -1.61", "S 0.52 -0.30 2.55", "S 0.53 -0.30 -2.56", "Ga 0.41 -2.29 -1.34", "Ga 0.41 -2.29 1.33", "Ga 2.19 0.79 1.33", "Ga 2.19 0.79 -1.33"], "next_states_found": [{"higher_by_eV": {"HSE06": 0.08}, "net_spin_μB": 2, "structure": "One Ti lies in the sheet's middle plane, in a hollow, with 2 S at 2.43 and 2.45 Å and 6 Ga at 2.46 (×2), 2.80 (×2) and 2.82 (×2) Å. Of the host's atoms, these have drawn apart: Ga–Ga from 2.46 to 3.02 Å and Ga–S from 2.33 to 2.80 Å."}, {"higher_by_eV": {"HSE06": 0.1}, "net_spin_μB": 4, "structure": "One Ti lies in the sheet's middle plane, in line with a site of S along the normal, with 2 S at 2.54 Å and 6 Ga at 2.55 Å."}]}, {"charge": -1, "method": "HSE06", "net_spin_μB": 1, "structure": "One Ga lies 0.41 Å inwards and 1.22 Å sideways from a site of Ga, with 2 S at 2.41 and 2.45 Å, 2 Ga at 2.44 and 2.91 Å and 1 Ti at 2.71 Å. From it, that site's other neighbours are 1 S at 3.61 Å. One Ti lies 0.19 Å from the sheet's middle plane, with 2 S at 2.37 and 2.49 Å and 7 Ga at 2.43, 2.52, 2.71, 2.76, 2.79, 2.84 and 2.86 Å. Of the host's atoms, these have drawn apart: Ga–Ga from 2.46 to 3.01 Å and Ga–S from 2.33 to 2.94 Å.", "largest_moments_μB": ["Ti 0.73"], "Bader_charges_e": ["Ga +0.45", "Ti +1.11"], "one_electron_levels_in_the_gap_eV": {"HSE06": ["0.09: up, filled, 63% on S, 36% on Ga", "0.26: up, filled, 65% on S, 33% on Ga", "0.99: up, filled, 35% on S, 33% on Ti, 32% on Ga", "1.13: up, filled, 38% on Ti, 37% on Ga, 25% on S", "1.34: up, filled, 40% on Ti, 37% on Ga, 23% on S", "2.98: up, empty, 56% on Ga, 33% on S, 11% on Ti", "0.09: down, filled, 64% on S, 36% on Ga", "0.27: down, filled, 66% on S, 33% on Ga", "1.19: down, filled, 38% on Ga, 36% on S, 26% on Ti", "1.34: down, filled, 47% on Ga, 31% on S, 21% on Ti", "3.04: down, empty, 57% on Ga, 33% on S, 9% on Ti", "3.09: down, empty, 53% on Ga, 31% on S, 16% on Ti"], "r²SCAN+rVV10 with spin–orbit coupling": ["0.08 (×2): filled", "0.29 (×2): filled", "1.03: filled", "1.15 (×2): filled", "1.24: filled", "1.45: filled", "2.46: empty", "2.52 (×2): empty", "2.56: empty", "2.72: empty", "2.75: empty"]}, "charge_correction_eV": 0.77, "nearest_atoms": ["Ga 0.00 0.48 -0.85", "Ti 0.18 -2.17 -0.27", "S -1.99 0.63 -2.27", "S -0.17 3.76 -2.33", "S -0.52 -2.65 -2.48", "S 1.76 0.73 -2.47", "Ga 2.03 -1.43 -1.66", "Ga -0.08 1.71 1.26", "S -0.27 -2.50 2.15", "Ga 1.85 -1.16 1.33", "Ga -2.24 -1.45 -1.37", "Ga -0.27 -4.69 -1.39", "Ga -2.13 -1.39 1.18", "Ga -0.23 -4.61 1.15", "Ga -1.88 4.76 -1.29", "Ga 1.52 4.76 -1.28", "Ga -3.74 1.70 -1.23", "Ga 3.41 1.71 -1.21"], "next_states_found": [{"higher_by_eV": {"HSE06": 0.17}, "net_spin_μB": 3, "structure": "One Ti lies in the sheet's middle plane, in a hollow, with 6 Ga at 2.46 (×2) and 2.62 (×4) Å and 2 S at 2.64 Å. Of the host's atoms, these have drawn apart: Ga–Ga from 2.46 to 3.05 Å."}, {"higher_by_eV": {"HSE06": 0.23}, "net_spin_μB": 1, "structure": "One Ti lies in the sheet's middle plane, in line with a site of S along the normal, with 6 Ga at 2.52 (×4) and 2.55 (×2) Å and 2 S at 2.88 Å. Of the host's atoms, these have drawn apart: Ga–Ga from 2.46 to 3.14 Å and Ga–Ga from 2.46 to 3.16 Å."}]}, {"charge": -2, "method": "HSE06", "net_spin_μB": 2, "structure": "One Ga lies 0.44 Å inwards and 1.29 Å sideways from a site of Ga, with 2 S at 2.42 and 2.49 Å, 3 Ga at 2.46, 2.85 and 2.90 Å and 1 Ti at 2.70 Å. From it, that site's other neighbours are 1 S at 3.72 Å. One Ti lies 0.12 Å from the sheet's middle plane, in a hollow, with 7 Ga at 2.45, 2.51, 2.62, 2.64, 2.68 and 2.70 (×2) Å and 2 S at 2.60 and 2.62 Å. Of the host's atoms, these have drawn apart: Ga–Ga from 2.46 to 3.08 Å and Ga–S from 2.33 to 2.86 Å.", "largest_moments_μB": ["Ti 1.27", "S 0.11", "S 0.09", "Ga 0.09", "Ga 0.08", "Ga 0.07", "Ga 0.06"], "Bader_charges_e": ["Ga +0.43", "Ti +0.98"], "one_electron_levels_in_the_gap_eV": {"HSE06": ["0.06: up, filled, 64% on S, 36% on Ga", "0.15: up, filled, 63% on S, 36% on Ga", "0.29: up, filled, 67% on S, 32% on Ga", "1.32: up, filled, 38% on Ga, 34% on S, 28% on Ti", "1.47: up, filled, 41% on Ga, 34% on S, 25% on Ti", "1.69: up, filled, 53% on Ti, 24% on S, 22% on Ga", "1.83: up, filled, 47% on Ti, 33% on Ga, 20% on S", "0.02: down, filled, 60% on S, 38% on Ga", "0.07: down, filled, 64% on S, 36% on Ga", "0.17: down, filled, 62% on S, 37% on Ga", "0.30: down, filled, 67% on S, 32% on Ga", "1.62: down, filled, 50% on Ga, 33% on S, 18% on Ti", "1.74: down, filled, 42% on Ga, 39% on S, 19% on Ti"], "r²SCAN+rVV10 with spin–orbit coupling": ["0.02: filled", "0.06 (×2): filled", "0.15 (×2): filled", "0.33 (×2): filled", "1.35: filled", "1.42: filled", "1.52: filled", "1.68: filled", "1.77: filled", "1.85: filled", "2.78: empty"]}, "charge_correction_eV": 3.12, "nearest_atoms": ["Ga 0.03 0.45 -0.82", "Ti 0.11 -2.17 -0.19", "S -1.95 0.68 -2.31", "S -0.13 3.83 -2.36", "S 1.79 0.73 -2.46", "Ga 1.95 -1.48 -1.65", "Ga -0.04 1.76 1.26", "Ga 1.76 -1.16 1.40", "S -0.46 -2.62 -2.69", "S -0.24 -2.50 2.38", "Ga -2.07 -1.44 -1.46", "Ga -1.96 -1.35 1.23", "Ga -0.18 -4.53 -1.44", "Ga -0.16 -4.48 1.18", "Ga 1.56 4.79 -1.27", "Ga -1.83 4.79 -1.28", "Ga 3.40 1.71 -1.20", "Ga -3.68 1.72 -1.23"], "next_states_found": [{"higher_by_eV": {"HSE06": 0.11}, "net_spin_μB": 0, "structure": "One Ga lies 0.50 Å inwards and 1.31 Å sideways from a site of Ga, with 2 S at 2.46 Å, 3 Ga at 2.49 and 2.84 (×2) Å and 1 Ti at 2.69 Å. From it, that site's other neighbours are 1 S at 3.76 Å. One Ti lies in the sheet's middle plane, in line with a site of S along the normal, with 7 Ga at 2.47 (×2), 2.52 (×2), 2.69 and 2.73 (×2) Å and 2 S at 2.62 and 2.85 Å. Of the host's atoms, these have drawn apart: Ga–Ga from 2.46 to 3.08 Å (×2)."}, {"higher_by_eV": {"HSE06": 0.29}, "net_spin_μB": 2, "structure": "One Ga lies 0.57 Å inwards and 1.12 Å sideways from a site of Ga, with 2 S at 2.43 and 2.61 Å, 3 Ga at 2.55, 2.76 and 2.81 Å and 1 Ti at 2.76 Å. From it, that site's other neighbours are 1 S at 3.78 Å. One Ti lies 0.82 Å from the sheet's middle plane, in a hollow, with 6 Ga at 2.49, 2.61, 2.65, 2.72, 2.76 and 2.98 Å and 3 S at 2.54, 2.64 and 2.74 Å."}]}], "lowest_neutral_shapes_of_the_search": [{"method": "r²SCAN+rVV10, roughly, in the small cell", "above_the_lowest_eV": 0.0, "net_spin_μB": 2, "structure": "One Ti lies in the sheet's middle plane, in a hollow, with 6 Ga at 2.47 (×2) and 2.63 (×4) Å and 2 S at 2.65 Å. Of the host's atoms, these have drawn apart: Ga–Ga from 2.44 to 3.19 Å."}, {"method": "r²SCAN+rVV10, roughly, in the small cell", "above_the_lowest_eV": 0.07, "net_spin_μB": 4, "structure": "One Ti lies in the sheet's middle plane, in line with a site of S along the normal, with 6 Ga at 2.54 (×5) and 2.55 Å and 2 S at 2.54 Å."}, {"method": "r²SCAN+rVV10, roughly, in the small cell", "above_the_lowest_eV": 0.15, "net_spin_μB": 0, "structure": "One Ti lies in the sheet's middle plane, in line with a site of S along the normal, with 6 Ga at 2.55 Å and 2 S at 2.86 Å. Of the host's atoms, these have drawn apart: Ga–Ga from 2.44 to 3.10 Å and Ga–Ga from 2.44 to 3.11 Å (×2)."}, {"method": "r²SCAN+rVV10, roughly, in the small cell", "above_the_lowest_eV": 0.15, "net_spin_μB": 2, "structure": "One Ti lies in the sheet's middle plane, in a hollow, with 6 Ga at 2.44 (×2) and 2.79 (×4) Å and 2 S at 2.43 and 2.45 Å. Of the host's atoms, these have drawn apart: Ga–Ga from 2.44 to 3.01 Å."}], "the_same_neutral_atoms_as_another_defect": {"lower_by_eV": {"HSE06": 1.53, "r²SCAN+rVV10": 1.26}, "method": "HSE06", "net_spin_μB": 2, "structure": "One Ga lies 1.93 Å beyond the sheet's outer plane of atoms, in a hollow, with 3 S at 2.80, 2.83 and 2.85 Å and 1 Ti at 3.44 Å. One Ti lies 0.36 Å outwards and 0.05 Å sideways from a site of Ga, with 3 S at 2.41 and 2.44 (×2) Å and 1 Ga at 2.68 Å."}, "run_times": ["r²SCAN+rVV10 single point in our DFT code (48 atoms): 14 s on 4 vCPUs (AMD EPYC).", "r²SCAN+rVV10 rough relaxations of the search, up to eight in turn, in our DFT code, 27 runs (49 atoms): 84 to 1,727 s each on 4 vCPUs (AMD EPYC 9755).", "relaxations with a learned potential, and not DFT (49 atoms): 3 s on one shared H100.", "r²SCAN+rVV10 single point in our DFT code, 7 runs (144 to 145 atoms): 38 to 196 s each on 16 vCPUs (AMD EPYC, AMD EPYC 9755).", "r²SCAN+rVV10 relaxation in our DFT code, 25 runs (145 atoms): 123 to 596 s each on 16 vCPUs (AMD EPYC 9755, Intel Xeon 6975P-C).", "HSE06 single point in our DFT code (144 atoms): 14 s on one H200.", "HSE06 relaxation in our DFT code, 29 runs (145 atoms): 16 to 56 s each on one H100.", "r²SCAN+rVV10 search for a lower electronic state in our DFT code, 11 runs (145 atoms): 289 to 1,986 s each on 16 vCPUs (AMD EPYC 9755, Intel Xeon 6975P-C).", "HSE06 search for a lower electronic state in our DFT code, 9 runs (145 atoms): 39 to 94 s each on one H100.", "screened hybrid single point in our DFT code (144 atoms): 35 s on one H200.", "screened hybrid single point with a search for a lower electronic state in our DFT code, 5 runs (145 atoms): 137 to 169 s each on one H100.", "rev-vdW-DF2 single point in our DFT code (144 atoms): 43 s on 16 vCPUs (AMD EPYC).", "rev-vdW-DF2 relaxation with a search for a lower electronic state in our DFT code, 5 runs (145 atoms): 316 to 424 s each on 16 vCPUs (AMD EPYC 9755, Intel Xeon 6975P-C).", "r²SCAN+rVV10 spin–orbit single point in our DFT code (144 atoms): 12 s on one H200.", "r²SCAN+rVV10 spin–orbit single point with a search for a lower electronic state in our DFT code, 5 runs (145 atoms): 43 to 53 s each on one H100."]}